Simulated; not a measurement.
{"formula": "YVO4", "space_group": "I4_1/amd", "property": "the optical frequencies, with the atoms that move in each", "method": {"name": "lattice dynamics at Γ, starting from the crystal as relaxed in BLYP", "program": "our DFT code", "run_in": "BLYP", "as_run": ["Our DFT code calculated the vibrations at Γ by perturbation theory in BLYP, for the relaxed crystal."], "in_general": "The harmonic frequencies at the zone centre of the primitive cell are calculated in the ground state's own method and magnetic order, for a metal or an insulator. They leave out the longitudinal shift, anharmonicity and the rest of the zone, so they can't show that a crystal is stable. Against 15 or more crystals' measurements, r²SCAN's and HSE06's highest frequency was typically 2 or 3% off, more if soft. Our DFT code gives the force constants, or VASP the forces on displaced atoms, from which our own scripts take them. The scripts impose the crystal's symmetry and the acoustic sum rule, and find the modes."}, "notes": ["Our DFT code calculated the vibrations at Γ by perturbation theory in BLYP, for the relaxed crystal."], "values": {"lowest_optical_vibration_at_Γ_in_cm⁻¹": 110, "highest_vibration_at_Γ_without_the_longitudinal_shift_in_cm⁻¹": 858}, "structure": {"origin_choice": 2, "cell": {"a": 7.25, "c": 6.377}, "sites": [["Y", "4a", 0, 0.75, 0.125], ["V", "4b", 0, 0.25, 0.375], ["O", "16h", 0, 0.0664, 0.2018]], "relaxed_in": "BLYP", "starting_structure": "a measured one from the Crystallography Open Database"}, "notes_on_the_results": {"notes": ["Optical vibrations at Γ in cm⁻¹, each with the element that has the largest share of its kinetic energy: 110 (100% O), 129 (×2, 62% Y), 146 (90% Y), 159 (×2, 81% O), 180 (100% O), 183 (×2, 45% Y), 207 (52% Y), 228 (×2, 49% O), 235 (×2, 88% O), 248 (52% O), 262 (100% O), 305 (×2, 83% O), 343 (100% O), 360 (100% O), 378 (×2, 86% O), 427 (66% O), 432 (100% O), 464 (80% O), 743 (×2, 67% O), 772 (60% O), 780 (67% O), 798 (×2, 70% O), 842 (100% O), 858 (100% O). In a polar crystal these are the transverse frequencies.", "Each element's frequency in cm⁻¹, if one of its atoms moved in every primitive cell, all in step, with the other atoms held, as a root mean square over sites and directions: Y 165, V 489 and O 472. The root mean square of all the frequencies at Γ, with the three acoustic ones as zero, is 439 cm⁻¹."]}, "run_times": {"this_calculation": ["Our DFT code, BLYP DFPT Γ-point phonons with their ground state (12 atoms, 5×5×5 k-mesh): 34 s on 16 vCPUs (Intel Xeon)."]}}